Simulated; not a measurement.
{"formula": "FrEuSb", "space_group": "P4/nmm", "property": "refractive index and optical absorption", "method": {"name": "r²SCAN+rVV10 by independent particles, moved to HSE06's gap, without excitons, local fields, phonons or spin–orbit coupling", "program": "dft", "known_error": "In our test on PbTe, whose gap spin–orbit coupling nearly closes, this method falsely made it a solar cell of 28% efficiency."}, "notes": ["Spin–orbit coupling, which is left out, may change the gap and this spectrum.", "The onsets share the error of HSE06's gap. In our tests on three rock-salt chalcogenides of divalent europium, HSE06's gap was 1 to 1.5 eV narrower than the measured one, and we have no test on its other compounds.", "The remaining notes are on the crystal's structure and ground state.", "Nearly all the compounds of Fr from which the hull is built are copies of like elements' compounds, so a missing competing phase is likelier than usual.", "r²SCAN can make the volume of a compound of divalent Eu 5% too small.", "r²SCAN puts europium's filled 4f states too high, so the real gap may be much wider than r²SCAN's.", "The ground state's two gaps alone don't show whether spin–orbit coupling has inverted the bands.", "With spin–orbit coupling a gap in r²SCAN+rVV10 is usually too narrow, unless the bands are inverted, so it needn't be nearer the real one than the gap without.", "r²SCAN+rVV10 can choose the wrong magnetic order, or give one to a crystal that really has none."], "caution": "Some of these results are doubtful; see the notes after them.", "structure": {"origin_choice": 2, "cell": {"a": 5.565, "c": 8.91}, "sites": [["Fr", "2c", 0.25, 0.25, 0.3685], ["Eu", "2a", 0.75, 0.25, 0], ["Sb", "2c", 0.25, 0.25, 0.8089]], "relaxed_in": "r²SCAN+rVV10", "starting_structure": "a guess, made by putting other elements into another crystal's structure, with its cell estimated from like compounds, by learned potentials and a fit to DFT's volumes"}, "values": {"refractive_index_at_long_wavelengths": 2.53, "electronic_permittivity": 6.38, "refractive_index_at_589_nm": 2.41, "refractive_index_at_589_nm_by_polarisation": {"across c": 2.37, "along c": 2.5}, "birefringence_at_long_wavelengths": 0.036, "birefringence_at_589_nm": 0.129, "abbe_number": null, "onset_of_direct_absorption_at_1_per_μm_eV": 1.67, "onset_above_band_gap_eV": 0.12, "onset_of_direct_absorption_at_10_per_μm_eV": 1.72, "direct_absorption_at_589_nm_per_μm": 12, "efficiency_of_an_ideal_solar_cell_0.5_μm_thick_by_direct_absorption_percent": 26.8}, "ground_state": {"method": "r²SCAN+rVV10", "program": "dft", "energy_above_hull_meV_per_atom": 0, "magnetic_order": "ferromagnetic"}, "notes_on_the_results": {"notes": ["Spin–orbit coupling takes much of r²SCAN+rVV10's gap, so this spectrum, which lacks it, may be far from the real one.", "Every transition is moved up by 1.25 eV, which makes the least direct gap 1.67 eV, as in HSE06. The band gap in HSE06 is 1.54 eV, and without phonons nothing is absorbed between the two.", "The transition across r²SCAN+rVV10's least direct gap, at M, is weak: its Kane energy 2|p|²/m is 0.18 eV, as a mean over polarisations (0.05 across c and 0.43 along c). Several states lie at each end, and the Kane energy is summed over those at one end. The first transition at that point whose mean Kane energy is 1 eV or more lies 1.27 eV higher. But absorption is strong just above that gap, so the transition across the least direct gap doesn't describe the edge.", "Up to 9 eV, the mean ε₂, smoothed by 0.1 eV, has peaks of 4.1 at 1.9 eV, 1.9 at 2.7 eV, 9.7 at 4.6 eV and 3.1 at 7.4 eV.", "Light of 589 nm lies above the direct gap, so the index there is the real part of a complex one, which we haven't tested and which can change fast with the wavelength. The mean index doesn't rise from 656 nm to 486, where it is 2.72 and 2.67, so it has no Abbe number.", "Sunlight (AM1.5G) offers 27.6 mA/cm² above the band gap of 1.54 eV, of which a film 500 nm thick on a mirror, with no reflection at its front, absorbs 23.5 by direct transitions. With only the radiative loss of a perfect absorber with that gap, a film's efficiency would be 26.8%. That is as uncertain as the absorption near the edge.", "The shift exceeds the gap that it corrects, so the strength of the absorption near the edge is uncertain. Where that absorption is strong, the index is uncertain too, even at long wavelengths. In a magnet one shift for all transitions is crude, and those within an ion's own shell, which colour many such crystals, are missing. If p, d or f levels of Sb form a band edge, spin–orbit coupling mixes them, which can brighten a weak or forbidden transition, though not one that parity forbids. r²SCAN+rVV10 misplaces the f levels of Eu, so the transitions from or to them are unreliable."]}, "run_times": {"this_property": ["HSE06 single point with band energies (6 atoms, 32 k-points, bands at 1 k-point, spin-polarised): 29 s on 32 vCPUs (Intel Xeon).", "r²SCAN+rVV10 single point with independent-particle optics, 2 runs (6 atoms, 256 k-points, spin-polarised): 2.2 min (1 k-point for the optics, 34 empty bands) and 22 min (70 empty bands, k·p interpolation between the k-points) on 4 vCPUs (Intel Xeon).", "Together these used 1.8 vCPU-hours."]}}